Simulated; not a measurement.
{"formula": "MgIn3Ga2", "space_group": "C2/m", "property": "relaxed structure and formation energy", "method": {"name": "r²SCAN", "program": "dft", "known_error": "On alloys and other crystals with few anions or none in our tests, it missed measured formation enthalpies by 0.05 eV per atom and volumes by 1.5% on average. Its competing phases and elements may have used any of our builds. Put on one zero, their energies agreed within 0.13 meV per atom in nine of ten, but about one magnetic run in fifty ended in another state."}, "notes": ["DFT took every step of the relaxation. No distortion of lower symmetry was looked for, except any that an order of spins or orbitals brings, so the crystal may be unstable against one.", "The hull is built from a list of measured and predicted phases of these elements, in the same method. Most of those were relaxed by a learned potential and then loosely by DFT, which in a few left the potential's cell as it was.", "The states at the Fermi level are averaged over about 0.1 eV.", "A label such as In1 counts that element's sites, in the structure's order.", "The formation energy is relative to hcp Mg, tetragonal In and α-Ga.", "Our list of phases has no other structure of this formula, so none was compared."], "values": {"formation_energy_eV_per_atom": -0.008, "energy_above_hull_meV_per_atom": 78, "cohesive_energy_eV_per_atom": 2.44, "band_gap_eV": 0.0, "states_at_fermi_level_per_eV_per_atom": 0.37, "unenhanced_sommerfeld_coefficient_mJ_per_K2_per_mol_of_atoms": 0.86, "density_g_per_cm3": 6.14, "volume_Å3_per_atom": 22.9, "magnetic_order": "none", "dimensions_of_bonding": 3, "is_polar": false, "nearest_neighbours_Å": {"Ga–Ga": 2.62, "Mg–Ga": 2.82, "In–Ga": 2.86, "Mg–In": 2.91}, "neighbours": {"Mg": "5 Ga (2 at 2.82, 2 at 3.02 and 1 at 3.03 Å), 5 In (1 at 2.91, 2 at 3.20 and 2 at 3.32 Å) and 1 Mg at 3.11 Å", "In1": "3 Ga (1 at 2.86 and 2 at 2.98 Å) and 5 In (2 at 3.18, 1 at 3.25 and 2 at 3.62 Å)", "In2": "3 Mg (1 at 2.91 and 2 at 3.20 Å), 3 Ga (1 at 2.95 and 2 at 3.05 Å) and 5 In (2 at 3.18, 1 at 3.25 and 2 at 3.41 Å)", "In3": "1 Ga at 3.16 Å, 7 In (4 at 3.18, 1 at 3.23 and 2 at 3.62 Å) and 2 Mg at 3.32 Å", "Ga1": "2 Ga at 2.62 Å, 5 In (1 at 2.86, 2 at 2.98 and 2 at 3.05 Å) and 1 Mg at 3.03 Å", "Ga2": "3 Ga (2 at 2.62 and 1 at 2.74 Å), 4 Mg (2 at 2.82 and 2 at 3.02 Å) and 2 In at 2.95 and 3.16 Å"}, "lowest_mixture_of_other_formulas": [{"formula": "In", "space_group": "Cmce", "share_of_atoms": 0.444, "formation_energy_eV_per_atom": -0.019, "lies_below_the_elements_reference": true, "structure_is_by_analogy": true}, {"formula": "Mg2Ga5", "space_group": "I4/mmm", "share_of_atoms": 0.389, "formation_energy_eV_per_atom": -0.137, "structure_is_from": "the Materials Project"}, {"formula": "MgInGa", "space_group": "F-43m", "share_of_atoms": 0.167, "formation_energy_eV_per_atom": -0.144, "structure_is_from": "Alexandria"}], "energy_above_that_mixture_meV_per_atom": 78}, "structure": {"cell": {"a": 14.963, "b": 4.127, "c": 10.621, "beta": 123.06}, "sites": [["Mg", "4i", 0.0771, 0, 0.4444], ["In", "4i", 0.1479, 0, 1.0058], ["In", "4i", 0.2322, 0, 0.3601], ["In", "4i", 0.4576, 0, 0.824], ["Ga", "4i", 0.2, 0, 0.7841], ["Ga", "4i", 0.4248, 0, 0.3487]], "relaxed_in": "r²SCAN", "before_relaxation": {"source": "a calculated one from the Alexandria database", "space_group": "C2/m", "cell": {"a": 15.71, "b": 4.169, "c": 10.409, "beta": 124.11}, "sites": [["Mg", "4i", 0.0719, 0, 0.438], ["In", "4i", 0.1336, 0, 0.9784], ["In", "4i", 0.2388, 0, 0.3729], ["In", "4i", 0.4459, 0, 0.8171], ["Ga", "4i", 0.2177, 0, 0.7907], ["Ga", "4i", 0.421, 0, 0.3327]]}}, "notes_on_the_results": {"notes": ["No moments survive from a start with parallel spins."]}, "run_times": {"relaxation_and_ground_state": ["The learned potential PET-MAD, first guess at the structure, which DFT may not use (12 atoms): 14 s on 4 vCPUs (AMD EPYC).", "r²SCAN single point, 4 runs (12 atoms): from 16 s (40 k-points, spin-polarised) to 19 s (135 k-points, light settings) on 4 vCPUs (AMD EPYC), summing to 71 s.", "r²SCAN single point, 4 runs (12 atoms): from 9 s (135 k-points, spin-polarised, light settings) to 13 s (375 k-points) on 16 vCPUs (AMD EPYC), summing to 43 s.", "r²SCAN relaxation, 5 runs (12 atoms): from 13 s (60 k-points, 7 steps) to 58 s (375 k-points, 15 steps) on 16 vCPUs (AMD EPYC), summing to 2.7 min.", "r²SCAN single point with band energies (12 atoms, 200 k-points, bands at 241 k-points): 17 s on 16 vCPUs (AMD EPYC).", "Together these used 65 vCPU-minutes."]}}